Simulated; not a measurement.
{"fragment": "Cl", "formula": "Cl", "covered_by": "CO*, 6 in the cell, or 5.7 a nm²", "face": "δ-Ni₂Si(100)", "about": "Part of a network of reactions for the thermal atomic layer deposition of Ni2Si on itself. The slab was cut from the crystal at rev-vdW-DF2's lattice (a = 5.016, b = 3.715, c = 7.040 Å), and is 6.9 Å thick, with its lowest 44% of atoms held and Ni outermost. In rev-vdW-DF2 it had the lowest surface energy, by only 1 to 3%, of 57 endings of 9 low-index faces that aren't polar, each in its smallest cell, at chemical potentials midway between those of the film's equilibria with its two neighbouring solids. In rev-vdW-DF2's tests of this slab with Cl, CO and an adatom, a finer k-mesh than the energies' moved an energy of adsorption by up to 0.007 eV (0.5%), a wider cell (where the site was the same) by 0.009 eV (0.7%), and more held layers by 0.07 eV (5.0%), where the percentages are of those energies' mean size. The film is taken to be this form of the crystal, though it may grow in another, or be amorphous.", "method": "Plane-wave PAW DFT in our DFT code. rev-vdW-DF2 made the structures and vibrations, from starts that learned potentials proposed, and r²SCAN+rVV10, optB88-vdW and RPBE are single points on those structures. optB88-vdW is close kin to rev-vdW-DF2, so their agreement shows little. RPBE has no dispersion, so it binds large fragments too weakly, to the slab and to each other. A star marks what is adsorbed. Energies are electronic, with no zero-point energy unless they say so. PET-MAD ran with D3 dispersion. The slab is Ni48Si24, with its lowest 32 atoms held, in a cell of 1.05 nm² by 22.5 Å, with a dipole correction. Its k-mesh is 2×2 shifted for structures and 3×3 for energies, which are extrapolated from a Gaussian smearing of 0.2 eV. Each energy had a search for lower electronic states. rev-vdW-DF2's also tested for a magnet, and the other methods have spin only where it found one. In a bond or a structure the slab's atoms are marked (s) and the layer's (l), and z is from the slab's highest atom under the layer alone. Atoms count as bonded within 1.22 times the sum of their covalent radii plus 0.1 Å, and hollows of different stacking aren't told apart. Wavenumbers are with the slab held still, so by the reduced mass the stretch of a bond to one of its atoms is too low, by up to about half where that atom is much the lighter. The layer is held still too, so the stretch of a heavy atom's bond to one of its light atoms can be several times too low. The layer's copies are spectators, and whatever the equation names is added to them. Every structure has that same count, which stay whole on the slab but are arranged anew, and its energy is taken against the layer alone, as its own search arranged it, which needn't be the lowest way. What is added can squeeze the spectators into the rest of a small cell, which can cost more than on a wide face at this coverage. Only a metal atom that is added, bare or in a complex, may bond to spectators, and not if one of its ligands is their like. Any other bond to one counts as another species, and so as another step. Whether such a layer would form, or last at a process's temperature, isn't tested here.", "the_layer_alone_in_rev-vdW-DF2": {"copies_by_their_bonds": {"C to 1 Ni": 6}}, "known_errors": ["Against 9 binding energies of H, O and small molecules on Ru, Rh and Ir, derived from measurements, the mean absolute error was 0.33 eV (29% of the mean size) in rev-vdW-DF2, 0.49 (43%) in r²SCAN+rVV10, 0.33 (29%) in optB88-vdW and 0.29 (25%) in RPBE. In rev-vdW-DF2, all of them were too strong. RPBE's error is mostly that of NH₃ and two alkanes, which it binds too weakly or not at all. In rev-vdW-DF2, 7 differences between them of over 0.2 eV (0.61 on average) were 25% off, and 100% had the right sign. So rev-vdW-DF2 missed our pass mark (0.2 eV and 25%, with differences under 50% off and 85% right in sign). Trends between faces are barely tested. No measured case had a halogen, a precursor or a large ligand, or was on Mo or a compound.", "That check is of clean faces. Among spectators only two values were checked, water's binding among O on Ru and CO's barrier to burning among O on Rh (with 0.44 of a layer, against the measured 0.5), and the mean absolute error was 0.18 eV (20% of the mean size) in rev-vdW-DF2, 0.33 (37%) in r²SCAN+rVV10, 0.18 (21%) in optB88-vdW and 0.27 (30%) in RPBE. These are too few for a pass.", "A lower arrangement may exist. A fragment that is no step's reactant has seldom had such a start.", "Of 161 random states and tops on covered faces, a search twice as long from another seed found one lower by over 0.1 eV for 29 (18%), by 1.12 eV at most, and only a higher one for 25. It found one for 1 of the 2 that had none.", "In 14 random cases with no spin in the narrower cells, VASP's r²SCAN+rVV10 gave the saddles' heights over their two ends within 0.008 eV of this program's on average (1.0% of their mean size), and 0.04 eV at worst."], "search": "The learned potential PET-MAD relaxed 64 starts, and then 32 changes to the lowest. Another learned potential relaxed the lowest again. DFT relaxed 5 of the proposed structures.", "reaction": "Cl(g) → Cl*", "its_energy_eV": {"covered": {"rev-vdW-DF2": -3.24, "r²SCAN+rVV10": -3.38, "optB88-vdW": -3.21, "RPBE": -2.62, "range": "0.76 eV, 24% of their mean size (0.17 eV without RPBE)", "signs": "agree"}, "clean": {"rev-vdW-DF2": -3.56, "r²SCAN+rVV10": -3.69, "optB88-vdW": -3.51, "RPBE": -3.08}}, "rise_from_the_clean_face_eV": {"rev-vdW-DF2": 0.32, "r²SCAN+rVV10": 0.31, "optB88-vdW": 0.3, "RPBE": 0.46, "range": "0.16 eV, 46% of their mean size (0.02 eV without RPBE)", "signs": "agree"}, "in_rev-vdW-DF2": {"bonded": "Cl to 1 Ni and 1 Si", "bonded_on_the_clean_face": "Cl to 2 Ni", "bonds_to_the_slab_Å": {"Cl1–Si(s)": [2.27], "Cl1–Ni(s)": [2.32]}, "bader_charge_e": -0.6, "work_function_eV": {"the_layer_alone": 5.7, "with_it": 5.73}, "wavenumbers_cm-1": "86 147 238", "to_the_nearest_spectators_Å": ["Cl1–C(l) 3.44", "Cl1–C(l) 3.71", "Cl1–C(l) 3.72"], "structure_Å": "Cl1 0.00 0.00 1.28; Si(s) 0.80 0.84 -0.66; Ni(s) -0.83 -0.88 -0.69; C(l) 2.35 2.47 1.72; C(l) -3.22 1.85 1.36; C(l) 2.02 -3.11 1.36"}, "run_times": ["a search for a fragment's layers with the learned potential PET-MAD (112 atoms): 4,357 s on 16 vCPUs (AMD EPYC).", "anneals by molecular dynamics, and relaxations with a learned potential, and not DFT (84 atoms): 110 s on one shared H100.", "relaxations with a learned potential, and not DFT, 2 runs (84 to 85 atoms): 2 s each on one shared H100.", "rev-vdW-DF2 relaxation of a slab in our DFT code, 9 runs (84 to 85 atoms): 97 to 288 s each on 16 vCPUs (AMD EPYC, Intel Xeon).", "rev-vdW-DF2 single point on a slab in our DFT code, with a search for lower electronic states, 3 runs (84 to 85 atoms): 34 to 627 s each on 16 vCPUs (AMD EPYC, Intel Xeon).", "a search for a fragment's poses with the learned potential PET-MAD (73 atoms): 44 s on 16 vCPUs (AMD EPYC).", "a search for a fragment's poses among spectators with the learned potential PET-MAD (85 atoms): 181 s on 16 vCPUs (AMD EPYC).", "r²SCAN+rVV10 single point on a slab in our DFT code, with a search for lower electronic states, 2 runs (84 to 85 atoms): 208 to 405 s each on 16 vCPUs (AMD EPYC, Intel Xeon).", "optB88-vdW single point on a slab in our DFT code, with a search for lower electronic states, 2 runs (84 to 85 atoms): 62 to 85 s each on 16 vCPUs (AMD EPYC, Intel Xeon).", "RPBE single point on a slab in our DFT code, with a search for lower electronic states, 2 runs (84 to 85 atoms): 33 to 42 s each on 16 vCPUs (AMD EPYC).", "rev-vdW-DF2 force constants of an adsorbate by finite differences in our DFT code (85 atoms): 206 s on 16 vCPUs (Intel Xeon)."]}